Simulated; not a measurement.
{"film": "ZrSi2", "face": "ZrSi₂(021)", "precursor": "ZrF4", "co_reactants": ["SiH3CH3"], "about": "A calculated cycle of thermal atomic layer deposition (ALD), in growth on one face of the film itself, so it says nothing of nucleation on another material. Its values are calculated, and use a measurement only where they say so. The precursor and the process may never have been tried, and volatility wasn't calculated. * marks an adsorbed species, (g) a gas and (s) a solid. Formulas show which atoms are joined, and no multiple bonds.", "caveat": "In rev-vdW-DF2's tests of this slab with Cl, CO and an adatom, a finer k-mesh than the energies' moved an energy of adsorption by up to 0.02 eV (1.3%), a wider cell (where the site was the same) by 0.03 eV (2.3%), and more held layers by 0.10 eV (7.1%), where the percentages are of those energies' mean size. By rev-vdW-DF2's static energies this ending would take up more Si even at the film's Si-poor limit, so a lone fragment here binds to a face that would probably be partly covered.", "series": ["Thermal ALD on ZrSi₂(021) with SiH3CH3, in which the metal's precursor changes", "Thermal ALD on ZrSi₂(021) from ZrF4, in which the co-reactant changes", "Thermal ALD from ZrF4 and SiH3CH3, in which the film or its face changes"], "conditions": "ZrF4 at 10 Pa for 2 s, then SiH3CH3 at 100 Pa for 10 s, each followed by 5 s in vacuum. Single ZrF4 units are in equilibrium with larger molecules, which are taken to land as such units with no barrier.", "method": {"slab": "The slab was cut from the crystal at rev-vdW-DF2's lattice (a = 3.698, b = 14.789, c = 3.674 Å), and is 8.9 Å thick, with its lowest 56% of atoms held and Si outermost. In rev-vdW-DF2 it had the lowest surface energy, by only 2.8%, of 36 endings of 9 low-index faces that aren't polar, each in its smallest cell, at chemical potentials midway between those of the film's equilibria with its two neighbouring solids.", "dft": "Plane-wave PAW DFT in our DFT code. Each adsorbed fragment and each step was calculated alone on a slab about 11 to 14 Å wide. Learned potentials proposed poses and paths, and rev-vdW-DF2 gave the structures and the adsorbates' harmonic vibrations. r²SCAN+rVV10, optB88-vdW and RPBE are single points on those. optB88-vdW is close kin to rev-vdW-DF2, so their agreement shows little. RPBE has no dispersion, and can leave a molecule unbound on those structures, which acts as a false barrier to its landing, so its kinetics means little for bulky precursors.", "network": "The steps were listed by rule: the loss of each ligand, the scissions of small fragments, chosen transfers of H and of ligands, and the ways to volatile products. A step outside that list may be faster. A metal complex or silane that any of our cycles doses is taken only in the pose in which it lands, even where a step makes it on the face. Some have a form that is lower by 0.2 to about 2 eV, so such a step can be far too slow. No step here joins C* to C2*, which can matter. ", "rates": "Harmonic transition-state theory, on the adsorbates' own modes less a saddle's lowest, with those under 50 cm⁻¹ raised to that, and ideal gases with their full entropy. There's no tunnelling, and equivalent paths count once. Diffusion and a molecule's landing in its adsorbed state are assumed to have no barrier. An atom joins or leaves a solid, with no barrier, as a bare adatom. On a flat face a lone one usually lies well above the solid, so the last ligand may leave more easily at a real step or island. A metal atom can also do so with one of the face's O, as at a kink, and in a further run with one halogen. Either can give etching, which may or may not be real. Where DFT's layers of a compound film's own elements, or of Al or Zn, gather into islands, atoms also pass straight between those and the solids, which can speed etching as well as growth, though a step's values are a lone adatom's. Other atoms first have to leave theirs.", "simulation": "Our own mean-field rate equations, with 15 sites a nm² and nothing fitted to measurements, ran from the clean face for up to 100 cycles. Residues can go on building up for thousands, so even a growth that isn't marked as still changing may later fall, or stop. By-products never return, one with a metal, Si or B but no C or H leaves no faster than its vapour pressure in that functional allows (where it isn't also a reactant, and the calculated solids and 100 Pa of O2 can make it up; RPBE's is often many powers of ten above the others', and can give false etching), and the face keeps its structure. In a cycle, residues stay on top and block the face, and a solid that their chemical potentials favour is only noted. The precursor was also run by itself, on the steps that all its cycles on this face share, and once more with its metal's carbides, nitrides, oxides and phosphides free to grow and one atomic layer of the film within reach. Any carbon of its own can also become graphite, with no barrier, in a third such run, and in no other. In those three its own O, and its N except on a nitride, are crowded as its other fragments are. No other solid has a surface of its own, so the model can miss the growth of an oxide that ends a real window. The cycles ended sooner only where they repeated exactly, or were very slow to integrate. Any others are marked as still changing if their deposit varied by over 5% plus 0.005 atoms a nm² in the last 30, unless they swing. A swing's mean can depend on the time steps. The metal and each calculated compound of the film's two elements can grow, with no barrier to nucleation or to mixing, though a bare metal atom reaches a compound only through its pure solid, and one atomic layer of the earlier film can react in each cycle, or in the whole of a reactant's run by itself. Many windows rest on that depth. Si or B that nothing takes up stays adsorbed, so its dose limits itself by assumption. Bare foreign adatoms that are under 1e-20 a site name no solid, unless the face also holds islands of them, or bare carbon chains.", "crowding": "A fragment's binding weakens as in DFT's layers of it, or of one with the same two or more atoms other than H, and steeply beyond the densest, which a small cell can make too sharp for a large ligand. Any other, and NH3, is raised by the layer's spreading pressure times its van der Waals footprint, and if it's volatile by at most its binding. Any attraction in DFT's layers is left out, unless single atoms gather into islands. A gas with a calculated vapour pressure counts as volatile above 1e-4 Pa, a sharp switch that can itself start or stop the growth. Only this cycle's own layers lend their curves, so another cycle on this face may crowd the same fragment differently. A molecule that may lie on top of the layer takes almost no room, so one that evaporates slowly can pile up past a layer. A metal complex's saddle is raised as its reactants are, and any other by the mean of its two sides. There are no hydrogen bonds between unlike species, so NH3 and H2O are hindered too much. In 5678 of our rev-vdW-DF2 calculations of a fragment or a saddle in a layer of another, made after this rule was chosen, the mean rise was 0.52 eV, and 0.80 eV by this rule, whose mean error was 0.50 eV (77% of the rises' mean size). 40% of those layers were of O, CO, Cl or F, and 75% on pure metals. A full layer can jam, since a step's products need their whole size in it, which can give a false lack of growth. Growth can be very sensitive to those sizes: making one residue 7% smaller cut one cycle's a hundredfold, and giving fragments that differ only in H their own sizes, in place of one, moved some onsets by over 200 K, in several functionals alike. The model also assumes that H crowds only H, that bare metal atoms crowd only each other, that a co-reactant's own O, N, halogen, Si, B, Al or Zn species crowd only each other (but for O beside a halide or oxide precursor), and that all the rest crowd each other. In DFT's layers those groups do crowd each other. The assumption stands in for a real layer's defects and for reactions on top of it, so the groups' amounts can add up to more than a real face holds. One further run has a single group."}, "checks_against_measurements": ["This model missed our pass mark against published processes (70% of each outcome right, and temperatures within 50 K, better than guessing their median and 75% in order). So did an earlier version, whose cases guided its changes. It ran at its own doses, on flat faces, and is fitted to no case, but wasn't built blind to any. Growth counted, self-limited or not, at any temperature that the paper tried, unless one foreign solid stayed favoured. The figures are rev-vdW-DF2's. Its new cases are too few for a pass. Of 6 processes that grew the metal, it grew it in 3, but all of those are just old cases with one more dose. In 6 that grew an oxide or a nitride, it grew no metal, but nothing else either. For 7 precursors, its temperatures of decomposition were a mean 219 K from the published ones (42% of the absolute temperature; +162 K with its sign), or 120 K (23%; +40 K) if their carbon can become graphite, against 85 K for guessing their median. Many of the published ones are only upper bounds, and one is disputed. On the old cases, which are no test of the changes, it grew the metal in 19 of the 24 that did (RPBE in 4, and rev-vdW-DF2 in 2 if every adsorbate crowds every other), and wrongly in 3 of the 11 that didn't. It was off by 78 K (16%; +58 K) in 18 lowest reported temperatures of growth, against 47 K for guessing, and by 267 K (50%; +255 K) in 8 of decomposition, or 126 K (24%; +37 K) with graphite, against 86 K. Temperatures outside 50 to 650 °C count as those ends, and without graphite 9 of the 15 precursors didn't decompose below 650 °C. Most of the processes that grew the metal burn the ligands of Ru, Rh or Ir, and none confirms the model's growth from a chloride, or of a silicide or an aluminide.", "The model also missed our pass mark on published processes for Co, Cu, Ni, Pt, W and four nitrides, with no silicide or aluminide among them. They were listed beforehand, but the model was then changed after runs on closely related cycles, and a few weren't calculated. In rev-vdW-DF2 it grew the metal in 13 of 15 that did (7 if every adsorbate crowds every other, and 4 in RPBE), though two of those were only a Cu precursor's own decomposition. The count stayed at 13 until more of nitrogen's steps were added, which made it 14, but that came after these results had been seen, so the gain is no test. It grew the metal in just 2 of 12 more that had been set aside as poorer tests. It grew a conducting nitride in 2 of 10 that did, and only from 450 °C. Of 28 that gave an oxide, another nitride or nothing, it wrongly grew the conductor in 11 (4 with that crowding), and nothing in 14. With O₂ or O₃ as the only co-reactant, all 12 processes of Co, Cu, Ni and W really gave oxides, but it gave the metal in 7. It was off by a mean 122 K (23% of the absolute temperature; +89 K with its sign) in 11 lowest reported temperatures of growth, most of all on the nitrides, against 79 K for guessing their median. In 11 temperatures of decomposition, many only bounds and none on Cu or Ni, it was off by 264 K (51%; +264 K), or 135 K (26%; +84 K) with graphite, against 66 K. Those figures count as 650 °C the 2 that didn't grow below that, and the 7 that didn't decompose (1 with graphite).", "Against the tabulated enthalpies of 26 whole reactions of 12 precursors (halides, carbonyls and RuO₄), for each molecule of precursor, the mean absolute error was 1.57 eV (47% of the mean size) in rev-vdW-DF2, 1.59 (47%) in r²SCAN+rVV10, 1.94 (57%) in optB88-vdW and 1.76 (52%) in RPBE. Every one was too far uphill in every method, so the methods' spread doesn't show this error. VASP repeated three of them in all but RPBE, and was a further 0.05 to 0.36 eV uphill (2% to 13% of the error). In rev-vdW-DF2, 93 differences between them of over 0.3 eV (5.1 on average) were 15% off, and 95% had the right sign. So rev-vdW-DF2 missed our pass mark (0.5 eV and 15%). For 3 that burn two precursors' ligands, the mean absolute error was 5.53 eV (8.9% of the mean size) in rev-vdW-DF2, 4.46 (7.1%) in r²SCAN+rVV10, 5.67 (9.1%) in optB88-vdW and 4.88 (7.8%) in RPBE. So rev-vdW-DF2 missed our pass mark (the same).", "Against 15 barriers of small molecules on Ru, Rh, Ir and NiAl, derived from measurements (three are those of functionals that match molecular beams, one of them RPBE), the mean absolute error was 0.41 eV (46% of the mean size) in rev-vdW-DF2, 0.50 (55%) in r²SCAN+rVV10, 0.35 (39%) in optB88-vdW and 0.16 (18%) in RPBE. On average rev-vdW-DF2 put the 7 from the gas 0.56 eV (77%) too low, the 5 splittings on the surface 0.29 eV (31%) too low and the 3 recombinations 0.28 eV (22%) too high. In rev-vdW-DF2, 29 differences between them of over 0.2 eV (0.87 on average) were 58% off, and 86% had the right sign. So rev-vdW-DF2 missed our pass mark (0.2 eV and 25%, with differences under 50% off and 85% right in sign). RPBE met it. Trends between faces are barely tested. No measured case had a halogen, a precursor or a large ligand, or was on Mo or a silicide.", "Against 9 binding energies of H, O and small molecules on Ru, Rh and Ir, derived from measurements, the mean absolute error was 0.33 eV (29% of the mean size) in rev-vdW-DF2, 0.49 (43%) in r²SCAN+rVV10, 0.33 (29%) in optB88-vdW and 0.29 (25%) in RPBE. In rev-vdW-DF2, all of them were too strong. RPBE's error is mostly that of NH₃ and two alkanes, which it binds too weakly or not at all. In rev-vdW-DF2, 7 differences between them of over 0.2 eV (0.61 on average) were 25% off, and 100% had the right sign. So rev-vdW-DF2 missed our pass mark (0.2 eV and 25%, with differences under 50% off and 85% right in sign). Trends between faces are barely tested. No measured case had a halogen, a precursor or a large ligand, or was on Mo or a compound."], "this_network": {"fragments": 48, "steps": {"with a saddle": 71, "with an estimated top": 2, "dropped, since a fragment of theirs falls apart by itself": 1}, "layers": 12}, "how_steps_are_given": "Each functional's list is the reaction energy and the barrier (electronic, in eV), and log10 of the rate constant per second at 200, 300 and 400 °C. All are for the bare face, and count from reactants that lie apart, so crowding changes them. A rate is the constant times each reactant's coverage, and a landing's is for one site at its dose's pressure. The bonds and the prefactor are rev-vdW-DF2's, and the prefactor goes with the electronic barrier at 300 °C. The lists of fastest steps rank only scissions, chosen transfers and desorption, and not additions or most other reverse steps, which may be faster.", "cycle": {"simulation": "rev-vdW-DF2's at 550 °C", "outcome": "self-limited growth, with solid C favoured", "its last cycle's balance for each Zr atom, to two figures, without traces but with side reactions, which an endless supply of gas can make huge": "1.3 ZrF4(g) + 4.1 SiH3CH3(g) → ZrSi2(s) + 0.27 ZrF3(g) + 2.1 SiF2(g) + 2.1 C2H2(g) + 10 H2(g)", "route": "One closed route along that cycle's net flows, for one unit of ZrSi2. Others run beside it, so its net reaction needn't be the balance.", "net": {"reaction": "ZrF4(g) + 4 SiH3CH3(g) → ZrSi2(s) + 2 SiF2(g) + 2 C2H2(g) + 10 H2(g)", "electronic energy, and free energy at 200, 300 and 400 °C with each gas at 1 bar, in eV": {"rev-vdW-DF2": [9.79, 3.61, 2.56, 1.48], "r²SCAN+rVV10": [11.25, 5.07, 4.02, 2.95], "optB88-vdW": [10.08, 3.9, 2.85, 1.77], "RPBE": [10.58, 4.4, 3.35, 2.27]}, "agreement": "The functionals agree on the sign at 300 °C, where they differ by up to 1.46 eV, or 46% of its mean size."}, "doses": [{"dose": "ZrF4", "sum": "ZrF4(g) + 4 Si* → ZrSi2(s) + 2 SiF2(g)", "steps": [{"step": "ZrF4(g) → ZrF4*", "rev-vdW-DF2": [-1.19, 0.0, 3.8, 3.8, 3.7], "r²SCAN+rVV10": [-1.5, 0.0, 3.5, 3.7, 3.7], "optB88-vdW": [-1.26, 0.0, 3.8, 3.8, 3.7], "RPBE": [0.11, 0.11, -2.5, -2.0, -1.7]}, {"step": "ZrF4* → ZrF3* + F*", "note": "Its top isn't a converged saddle, but is held where a learned potential's was.", "rev-vdW-DF2": [-0.19, 0.49, 8.8, 9.7, 10.3], "r²SCAN+rVV10": [-0.24, 0.51, 8.5, 9.5, 10.2], "optB88-vdW": [-0.13, 0.49, 8.7, 9.7, 10.3], "RPBE": [-0.32, 0.0, 13.0, 13.1, 13.1], "log10_prefactor": 14.0}, {"step": "ZrF3* → ZrF2* + F*", "rev-vdW-DF2": [0.29, 0.96, 2.8, 4.6, 5.8], "r²SCAN+rVV10": [0.25, 1.03, 2.0, 3.9, 5.2], "optB88-vdW": [0.35, 0.97, 2.7, 4.5, 5.7], "RPBE": [0.26, 0.88, 3.6, 5.3, 6.4], "bonds_at_the_saddle": "Zr–F 2.28 Å", "log10_prefactor": 13.0}, {"step": "ZrF2* → ZrF* + F*", "rev-vdW-DF2": [0.24, 0.83, 4.0, 5.5, 6.6], "r²SCAN+rVV10": [0.23, 0.89, 3.3, 5.0, 6.1], "optB88-vdW": [0.26, 0.82, 4.1, 5.6, 6.6], "RPBE": [0.22, 0.68, 5.6, 6.8, 7.7], "bonds_at_the_saddle": "Zr–F 2.66 Å", "log10_prefactor": 12.8}, {"step": "ZrF* → Zr* + F*", "rev-vdW-DF2": [0.88, 1.68, -5.7, -2.5, -0.4], "r²SCAN+rVV10": [0.84, 1.74, -6.3, -3.1, -0.8], "optB88-vdW": [0.91, 1.68, -5.7, -2.6, -0.4], "RPBE": [1.07, 1.78, -6.7, -3.4, -1.1], "bonds_at_the_saddle": "Zr–F 2.95 Å", "log10_prefactor": 12.3}, {"step": "Si* + F* → SiF*", "times": "2", "rev-vdW-DF2": [-0.03, 1.05, 1.7, 3.6, 5.0], "r²SCAN+rVV10": [0.0, 1.29, -0.9, 1.5, 3.2], "optB88-vdW": [0.04, 1.11, 1.0, 3.0, 4.5], "RPBE": [-0.17, 1.09, 1.2, 3.2, 4.7], "bonds_at_the_saddle": "F–Si 2.22 Å", "log10_prefactor": 12.8}, {"step": "SiF* + F* → SiF2*", "times": "2", "rev-vdW-DF2": [0.26, 0.86, 3.6, 5.2, 6.4], "r²SCAN+rVV10": [0.24, 1.02, 1.9, 3.8, 5.1], "optB88-vdW": [0.18, 0.82, 4.0, 5.6, 6.6], "RPBE": [0.15, 0.88, 3.4, 5.0, 6.2], "bonds_at_the_saddle": "Si–F 2.25 Å", "log10_prefactor": 12.8}, {"step": "SiF2* → SiF2(g)", "times": "2", "rev-vdW-DF2": [2.09, 2.09, -4.5, -0.8, 1.7], "r²SCAN+rVV10": [2.57, 2.57, -9.6, -5.0, -1.8], "optB88-vdW": [2.03, 2.03, -3.9, -0.3, 2.2], "RPBE": [1.71, 1.71, -0.5, 2.5, 4.5], "log10_prefactor": 17.5}, {"step": "Zr* → Zr(s)", "reaction_energy_eV": {"rev-vdW-DF2": 0.42, "r²SCAN+rVV10": 0.54, "optB88-vdW": 0.37, "RPBE": 0.44}}, {"step": "1/2 Zr(s) + Si* → 1/2 ZrSi2(s)", "times": "2", "reaction_energy_eV": {"rev-vdW-DF2": -0.78, "r²SCAN+rVV10": -0.8, "optB88-vdW": -0.73, "RPBE": -0.72}}]}, {"dose": "SiH3CH3", "sum": "4 SiH3CH3(g) → 2 C2H2(g) + 10 H2(g) + 4 Si*", "steps": [{"step": "SiH3CH3(g) → SiH3CH3*", "times": "4", "rev-vdW-DF2": [-0.47, 0.0, 5.1, 5.0, 5.0], "r²SCAN+rVV10": [-0.47, 0.0, 5.1, 5.0, 5.0], "optB88-vdW": [-0.5, 0.0, 5.1, 5.0, 5.0], "RPBE": [0.13, 0.13, 0.7, 1.1, 1.5]}, {"step": "SiH3CH3* → SiH2CH3* + H*", "times": "4", "note": "Its top is the highest of several saddles.", "rev-vdW-DF2": [-1.34, 0.22, 10.1, 10.5, 10.8], "r²SCAN+rVV10": [-1.53, 0.24, 10.0, 10.4, 10.6], "optB88-vdW": [-1.25, 0.27, 9.6, 10.1, 10.4], "RPBE": [-1.2, 0.31, 9.2, 9.7, 10.1], "bonds_at_the_saddle": "Si–H 1.53 Å", "log10_prefactor": 12.5}, {"step": "SiH2CH3* → SiHCH3* + H*", "times": "4", "rev-vdW-DF2": [-0.29, 0.46, 8.9, 9.7, 10.2], "r²SCAN+rVV10": [-0.39, 0.48, 8.8, 9.5, 10.1], "optB88-vdW": [-0.19, 0.57, 7.8, 8.7, 9.4], "RPBE": [-0.26, 0.52, 8.4, 9.2, 9.8], "bonds_at_the_saddle": "Si–H 2.18 Å", "log10_prefactor": 13.7}, {"step": "SiHCH3* → SiCH3* + H*", "times": "4", "rev-vdW-DF2": [-0.42, 0.28, 10.9, 11.4, 11.7], "r²SCAN+rVV10": [-0.46, 0.29, 10.8, 11.3, 11.6], "optB88-vdW": [-0.36, 0.31, 10.6, 11.1, 11.4], "RPBE": [-0.46, 0.27, 11.0, 11.4, 11.7], "bonds_at_the_saddle": "Si–H 2.07 Å", "log10_prefactor": 13.8}, {"step": "SiCH3* → CH3* + Si*", "times": "4", "rev-vdW-DF2": [-0.2, 1.68, -5.3, -2.2, -0.1], "r²SCAN+rVV10": [-0.25, 1.84, -7.1, -3.7, -1.3], "optB88-vdW": [-0.23, 1.65, -5.0, -2.0, 0.1], "RPBE": [0.02, 1.85, -7.2, -3.8, -1.4], "bonds_at_the_saddle": "C–Si 2.29 Å", "log10_prefactor": 12.5}, {"step": "CH3* → CH2* + H*", "times": "4", "rev-vdW-DF2": [0.31, 1.05, 3.0, 4.7, 5.9], "r²SCAN+rVV10": [0.3, 1.15, 2.0, 3.9, 5.2], "optB88-vdW": [0.3, 1.08, 2.7, 4.5, 5.7], "RPBE": [0.39, 1.14, 2.1, 4.0, 5.3], "bonds_at_the_saddle": "C–H 1.79 Å", "log10_prefactor": 14.0}, {"step": "CH2* → CH* + H*", "times": "4", "rev-vdW-DF2": [-0.38, 0.76, 6.0, 7.2, 8.0], "r²SCAN+rVV10": [-0.44, 0.88, 4.7, 6.1, 7.1], "optB88-vdW": [-0.32, 0.83, 5.2, 6.6, 7.5], "RPBE": [-0.29, 0.88, 4.7, 6.1, 7.1], "bonds_at_the_saddle": "C–H 1.63 Å", "log10_prefactor": 13.9}, {"step": "CH* → C* + H*", "times": "2", "rev-vdW-DF2": [0.1, 1.62, -3.0, -0.1, 1.9], "r²SCAN+rVV10": [0.07, 1.73, -4.1, -1.1, 1.0], "optB88-vdW": [0.06, 1.6, -2.8, 0.0, 2.0], "RPBE": [0.19, 1.65, -3.4, -0.5, 1.6], "bonds_at_the_saddle": "C–H 1.68 Å", "log10_prefactor": 14.1}, {"step": "CH* + C* → CHC*", "times": "2", "rev-vdW-DF2": [0.7, 1.85, -6.5, -3.1, -0.7], "r²SCAN+rVV10": [0.84, 2.13, -9.5, -5.6, -2.8], "optB88-vdW": [0.69, 1.83, -6.3, -2.9, -0.5], "RPBE": [0.7, 1.91, -7.1, -3.6, -1.1], "bonds_at_the_saddle": "C–C 2.25 Å", "log10_prefactor": 13.2}, {"step": "CHC* + H* → C2H2*", "times": "2", "rev-vdW-DF2": [-0.2, 0.66, 6.2, 7.4, 8.2], "r²SCAN+rVV10": [-0.22, 0.8, 4.8, 6.2, 7.2], "optB88-vdW": [-0.19, 0.73, 5.4, 6.7, 7.7], "RPBE": [-0.35, 0.64, 6.4, 7.5, 8.3], "bonds_at_the_saddle": "C–H 1.53 Å", "log10_prefactor": 13.2}, {"step": "C2H2* → C2H2(g)", "times": "2", "rev-vdW-DF2": [2.54, 2.54, -9.1, -4.5, -1.3], "r²SCAN+rVV10": [2.76, 2.76, -11.5, -6.5, -3.0], "optB88-vdW": [2.46, 2.46, -8.3, -3.9, -0.8], "RPBE": [1.9, 1.9, -2.3, 1.1, 3.5], "log10_prefactor": 17.8}, {"step": "2 H* → H2*", "times": "10", "rev-vdW-DF2": [0.97, 1.3, 0.1, 2.5, 4.1], "r²SCAN+rVV10": [1.15, 1.46, -1.6, 1.0, 2.9], "optB88-vdW": [0.96, 1.33, -0.2, 2.1, 3.8], "RPBE": [0.93, 1.29, 0.2, 2.5, 4.1], "bonds_at_the_saddle": "H–H 1.20 Å", "log10_prefactor": 13.8}, {"step": "H2* → H2(g)", "times": "10", "rev-vdW-DF2": [0.14, 0.14, 13.0, 13.1, 13.1], "r²SCAN+rVV10": [0.17, 0.17, 13.0, 13.1, 13.1], "optB88-vdW": [0.11, 0.11, 13.0, 13.1, 13.1], "RPBE": [-0.06, 0.0, 13.0, 13.1, 13.1], "log10_prefactor": 14.3}]}]}, "competing_reactions": {"fastest_steps_of_each_reactant_and_ligand": {"ZrF4*": [{"step": "ZrF4* → ZrF3* + F*", "values": "as above"}, {"step": "ZrF4* + Si* → ZrF3* + SiF*", "note": "Its top is the highest of several saddles.", "rev-vdW-DF2": [-0.22, 0.71, 6.6, 7.9, 8.9], "r²SCAN+rVV10": [-0.24, 0.77, 5.9, 7.4, 8.4], "optB88-vdW": [-0.09, 0.69, 6.9, 8.1, 9.0], "RPBE": [-0.49, 0.35, 10.5, 11.1, 11.6], "bonds_at_the_saddle": "Zr–F 2.08 Å, F–Si 1.99 Å", "log10_prefactor": 14.2}, {"step": "ZrF4* → ZrF4(g)", "rev-vdW-DF2": [1.19, 1.19, 5.4, 7.4, 8.8], "r²SCAN+rVV10": [1.5, 1.5, 2.1, 4.7, 6.5], "optB88-vdW": [1.26, 1.26, 4.7, 6.9, 8.4], "RPBE": [-0.11, 0.0, 13.0, 13.1, 13.1], "log10_prefactor": 17.9}], "SiH3CH3*": [{"step": "SiH3CH3* → SiH3CH3(g)", "rev-vdW-DF2": [0.47, 0.47, 11.1, 11.7, 12.2], "r²SCAN+rVV10": [0.47, 0.47, 11.0, 11.7, 12.2], "optB88-vdW": [0.5, 0.5, 10.7, 11.5, 12.0], "RPBE": [-0.13, 0.0, 13.0, 13.1, 13.1], "log10_prefactor": 15.9}, {"step": "SiH3CH3* → SiH2CH3* + H*", "values": "as above"}, {"step": "SiH3CH3* → SiH3* + CH3*", "rev-vdW-DF2": [-1.28, 1.01, 1.0, 2.8, 4.1], "r²SCAN+rVV10": [-1.48, 1.05, 0.6, 2.5, 3.8], "optB88-vdW": [-1.18, 1.11, -0.1, 1.9, 3.3], "RPBE": [-1.02, 1.09, 0.1, 2.1, 3.5], "bonds_at_the_saddle": "C–Si 2.24 Å", "log10_prefactor": 11.7}]}, "the_precursor_alone": {"about": "One dose and purge of the precursor on the clean face at 400 °C, in rev-vdW-DF2's simulation.", "gases_given_off_less_taken_up_per_nm2": {"SiF2(g)": 0.015, "ZrF4(g)": -0.012}, "left_on_each_nm2": {"Si*": 4.9}, "one_of_its_routes": "2 ZrSi2(s) + ZrF4(g) → 3 ZrSi(s) + SiF2(g) + 2 F*", "steps": [{"step": "ZrF4(g) → ZrF4*", "values": "as above"}, {"step": "ZrF4* + Si* → ZrF3* + SiF*", "values": "as above"}, {"step": "ZrF3* → ZrF2* + F*", "values": "as above"}, {"step": "ZrF2* → ZrF* + F*", "values": "as above"}, {"step": "ZrF* → Zr* + F*", "values": "as above"}, {"step": "SiF* + F* → SiF2*", "values": "as above"}, {"step": "SiF2* → SiF2(g)", "values": "as above"}, {"step": "Zr* → Zr(s)", "values": "as above"}, {"step": "ZrSi2(s) → ZrSi(s) + Si*", "times": "3", "reaction_energy_eV": {"rev-vdW-DF2": -0.1, "r²SCAN+rVV10": -0.19, "optB88-vdW": -0.13, "RPBE": -0.17}}, {"step": "1/2 Zr(s) + Si* → 1/2 ZrSi2(s)", "times": "2", "values": "as above"}]}, "by_thermodynamics": {"about": "Each reactant's most favourable overall reaction by itself or with the film, whatever its rate, among the calculated solids and this network's gases, by rev-vdW-DF2's free energy at 300 °C.", "ZrF4": {"reaction": "ZrF4(g) → ZrF4(s)", "electronic energy, and free energy at 200, 300 and 400 °C with each gas at 1 bar, in eV": {"rev-vdW-DF2": [-1.95, -0.85, -0.63, -0.42], "r²SCAN+rVV10": [-2.63, -1.52, -1.31, -1.09], "optB88-vdW": [-2.24, -1.14, -0.93, -0.71], "RPBE": [-0.47, 0.64, 0.85, 1.06]}, "agreement": "The functionals disagree on the sign at 300 °C, where they differ by up to 2.16 eV, or 232% of its mean size."}, "SiH3CH3": {"reaction": "SiH3CH3(g) → SiC(s) + 3 H2(g)", "electronic energy, and free energy at 200, 300 and 400 °C with each gas at 1 bar, in eV": {"rev-vdW-DF2": [-0.01, -1.2, -1.38, -1.57], "r²SCAN+rVV10": [0.08, -1.11, -1.29, -1.48], "optB88-vdW": [0.03, -1.17, -1.35, -1.53], "RPBE": [0.6, -0.59, -0.77, -0.96]}, "agreement": "The functionals agree on the sign at 300 °C, where they differ by up to 0.61 eV, or 51% of its mean size."}}, "decomposition_in_the_gas": {"method": "Single points in Gaussian bases in our DFT code, on PBE0-D3(BJ) structures, for the single steps that a search with the learned potential OrbMol-v2 found likeliest. Saddles have transition-state theory's rates, and bonds that break without one a ceiling, from rejoining at every collision. The rates are for 10 Pa of the vapour in 100 Pa of N2, and are forward ones alone, so less is lost where the products rejoin. Surfaces, chains and routes of several steps aren't counted, and can be far faster. Against 5 measured rates of silanes' and aluminium alkyls' eliminations at high pressure, the rates were off by a mean factor of 18.1 in ωB97M-V, 19.8 in PBE0-D3(BJ) and 86.0 in r²SCAN-D4. As free-energy barriers, in ωB97M-V, 8 differences between them of over 0.2 eV (0.68 on average) were 29% off, and 100% had the right sign. So ωB97M-V missed our pass mark (tenfold, with differences under 50% off and 85% right in sign). No transition metal's rate was checked, nor the slowing at low pressure. These rates aren't in the simulation.", "ZrF4": {"fastest_at_400_°C": "ZrF4 → ZrF3 + F", "log10 of a ceiling on the calculated channels' forward rate per second at 200, 300 and 400 °C": {"ωB97M-V": [-54.4, -41.9, -33.3], "PBE0-D3(BJ)": [-52.9, -40.7, -32.3], "r²SCAN-D4": [-54.2, -41.8, -33.2], "ωB97M(2)": [-54.0, -41.6, -33.0], "CCSD(T)": [-54.4, -41.8, -33.2]}, "notes_on_the_results": {"doubts": ["The splitting of Zr2F8 isn't counted as decomposition. In ωB97M-V, 6.75% of the formula units in 10 Pa are single ZrF4 at 100 °C, and 100% at 400 °C. The total lacks their reactions with each other, and the oligomers' own channels."]}}, "SiH3CH3": {"fastest_at_400_°C": "SiH3CH3 → SiHCH3 + H2", "doubts": ["This molecule is one of the check's. At 915 °C and high pressure, ωB97M-V's rate for single molecules is 1.8 times too slow."], "log10 of the calculated channels' forward rate per second at 200, 300 and 400 °C": {"ωB97M-V": [-14.1, -9.2, -5.7], "PBE0-D3(BJ)": [-12.9, -8.2, -4.9], "r²SCAN-D4": [-12.6, -7.9, -4.7], "ωB97M(2)": [-15.1, -10.0, -6.4], "CCSD(T)": [-14.6, -9.5, -6.0]}}}}, "simulated_growth": {"about": "Simulated every 25 °C. Growth is the metal's atoms a nm² in the last cycle, and counts from 0.15. It's unlimited, as in chemical vapour deposition, if it's over 30 or if a dose of the precursor by itself still deposits over a quarter as much after 200 to 1,900 s of it, on the shared steps, which lack any traps or routes that this cycle's add. That deposit may then still be changing, by tenfold or more. What one reactant deposits otherwise is named at about that share, and etching is a net loss of the metal. Such rates assume an endless supply of gas. Self-limited growth needn't be saturated, since the cycle may clear the residues that stop a reactant by itself. A window is where growth is self-limited, the metal's share of the deposit is within 9 at.% of the film's, the precursor doesn't go on depositing with its residues, and no foreign solid is named. One is named only if it's favoured at the end of every dose (in unlimited growth, of the precursor's), among the elements and the incomplete set of compounds, nearly all binary, that were calculated. The face also has to hold over one atom a nm² of each of its foreign elements, even if only in whole ligands, so a solid may be favoured within a window too. Of several, the one that gains most for each of its atoms is named, though another may be more stable. All four functionals put every checked deposition from a halide, a carbonyl or RuO4 too far uphill, by about half of its enthalpy's mean size, so a lack of growth, or etching, may be false even where they agree.", "doubt": "ZrF3 leaves as fast as its vapour pressure in the model allows at 525 °C in r²SCAN+rVV10. That rate is an upper bound, and the pressure can be several powers of ten off, so any etching, onset or end of growth there is unsure. In rev-vdW-DF2 ZrF4's dose is over 10,000 times its vapour pressure at 50 to 225 °C, so it would probably just condense there. The model doesn't let it, so any growth there may be false.", "rev-vdW-DF2": {"outcomes": {"50 to 75 °C": "no growth of ZrSi2, with solid ZrF4 favoured", "100 °C": "no growth of ZrSi2", "125 to 275 °C": "no growth of ZrSi2, with solid SiC favoured", "300 to 400 °C": "no growth of ZrSi2, with solid C favoured", "425 to 450 °C": "no growth of ZrSi2, with solid SiC favoured", "475 to 525 °C": "no growth of ZrSi2, with solid C favoured", "550 to 650 °C": "self-limited growth, with solid C favoured"}, "°C": [100, 150, 200, 250, 300, 350, 400], "Zr in a cycle": [0, 0, 0, 0, 0, 0, 0], "Si in a cycle": [0, 0, 0, 0, 0.0064, 0, 0], "Zr from the precursor alone": [0, 0, 0, 0, 0, 0.0075, 0.005], "still_changing_in_the_last_cycle": "325 °C", "at_400_°C_where_the_cycles_give_no_growth": {"left_on_each_nm2": {"Si*": 16, "C2*": 6.5, "SiCH3*": 0.21, "C*": 0.094}, "most_limiting_step": "C2H2* → C2H2(g), in the dose and purge of SiH3CH3. Its barrier on the bare face is 2.54 eV. Made ten times faster both ways, it raises the growth a few cycles later from 0.00018 to 0.0026, the most of 16 tried that pile up no residue. Over the last 20 of 200 more cycles the mean growth is 0.00038 with that haste, and 2.5e-05 without."}}, "r²SCAN+rVV10": {"outcomes": {"50 to 150 °C": "no growth of ZrSi2, with solid ZrF4 favoured", "175 to 300 °C": "no growth of ZrSi2, with solid SiC favoured", "325 to 575 °C": "no growth of ZrSi2, with solid C favoured", "600 to 650 °C": "self-limited growth, with solid C favoured"}, "°C": [100, 150, 200, 250, 300, 350, 400], "Zr in a cycle": [0, 0, 0, 0, 0, 0.011, 0], "Si in a cycle": [0, 0, 0, 0, 0.0079, 0.021, 0], "Zr from the precursor alone": [0, 0, 0, 0, 0.0054, 0, 0], "still_changing_in_the_last_cycle": "50 and 300 °C", "at_400_°C_where_the_cycles_give_no_growth": {"left_on_each_nm2": {"Si*": 6.5, "C2*": 6.3, "SiCH3*": 4.0, "C*": 0.53}, "most_limiting_step": "C2H2* → C2H2(g), in the dose and purge of SiH3CH3. Its barrier on the bare face is 2.76 eV. Made ten times faster both ways, it raises the growth a few cycles later from 9.2e-06 to 6.4e-05, the most of 21 tried that pile up no residue. Over the last 20 of 200 more cycles the mean growth is 8.5e-05 with that haste, and 9.7e-06 without."}}, "optB88-vdW": {"outcomes": {"50 to 100 °C": "no growth of ZrSi2, with solid ZrF4 favoured", "125 to 275 °C": "no growth of ZrSi2, with solid SiC favoured", "300 to 375 °C": "no growth of ZrSi2, with solid C favoured", "400 to 425 °C": "no growth of ZrSi2, with solid SiC favoured", "450 to 500 °C": "no growth of ZrSi2, with solid C favoured", "525 to 625 °C": "self-limited growth, with solid C favoured", "650 °C": "self-limited growth, with solid C favoured; a dose converts or removes nearly all of the main solid within reach, so the amounts may depend on that assumed depth"}, "°C": [100, 150, 200, 250, 300, 350, 400], "Zr in a cycle": [0, 0, 0, 0, 0, 0, 0], "Si in a cycle": [0, 0, 0, 0, 0.0072, 0, 0], "Zr from the precursor alone": [0, 0, 0, 0, 0.0071, 0.025, 0.01], "still_changing_in_the_last_cycle": "325 °C", "at_400_°C_where_the_cycles_give_no_growth": {"left_on_each_nm2": {"Si*": 16, "C2*": 6.5, "C*": 0.11}, "most_limiting_step": "C2H2* → C2H2(g), in the dose and purge of SiH3CH3. Its barrier on the bare face is 2.46 eV. Made ten times faster both ways, it raises the growth a few cycles later from 0.00023 to 0.0055, the most of 15 tried that pile up no residue. Over the last 20 of 200 more cycles the mean growth is 0.01 with that haste, and 0.00017 without."}}, "RPBE": {"outcomes": {"50 to 250 °C": "no growth of ZrSi2", "275 to 300 °C": "no growth of ZrSi2, with solid SiC favoured", "325 to 600 °C": "no growth of ZrSi2, with solid C favoured", "625 to 650 °C": "self-limited growth, with solid C favoured"}, "°C": [100, 150, 200, 250, 300, 350, 400], "Zr in a cycle": [0, 0, 0, 0, 0, 0, 0], "Si in a cycle": [0, 0, 0, 0.0069, 0.018, 0.033, 0], "Zr from the precursor alone": [0, 0, 0, 0, 0, 0, 0.0053], "still_changing_in_the_last_cycle": "350 to 375 °C", "at_400_°C_where_the_cycles_give_no_growth": {"left_on_each_nm2": {"Si*": 7.1, "C*": 1.3, "SiCH3*": 0.2}, "most_limiting_step": "SiF* + F* → SiF2*, in the dose and purge of ZrF4. Its barrier on the bare face is 0.88 eV. Made ten times faster both ways, it raises the growth a few cycles later from 0.0013 to 0.0049, the most of 15 tried that pile up no residue. Over the last 20 of 200 more cycles the mean growth is 0.0047 with that haste, and 0.0015 without."}}, "rev-vdW-DF2, if every adsorbate crowds every other": {"50 to 100 °C": "no growth of ZrSi2", "125 to 250 °C": "no growth of ZrSi2, with solid SiC favoured", "275 to 400 °C": "no growth of ZrSi2, with solid C favoured", "425 °C": "no growth of ZrSi2, with solid SiC favoured", "450 to 475 °C": "no growth of ZrSi2", "500 to 550 °C": "self-limited growth", "575 to 650 °C": "self-limited growth; a dose converts or removes nearly all of the main solid within reach, so the amounts may depend on that assumed depth"}, "rev-vdW-DF2, if a metal atom can join or leave the film with one halogen, as at a kink": {"50 to 75 °C": "no growth of ZrSi2, with solid ZrF4 favoured", "100 °C": "no growth of ZrSi2", "125 to 225 °C": "no growth of ZrSi2, with solid SiC favoured", "250 to 475 °C": "no growth of ZrSi2, with solid C favoured", "500 to 625 °C": "self-limited growth, with solid C favoured", "650 °C": "self-limited growth, with solid C favoured; a dose converts or removes nearly all of the main solid within reach, so the amounts may depend on that assumed depth"}}, "one_simulated_cycle": {"about": "Cycle 5 of rev-vdW-DF2's simulation at 550 °C, on each nm². Only the largest amounts are given.", "doses": [{"dose": "ZrF4", "gases_given_off_less_taken_up": {"SiF2(g)": 0.64, "ZrF4(g)": -0.38, "ZrF3(g)": 0.082}, "left_after_its_purge": {"Si*": 15, "C2*": 6.5, "C*": 0.13}, "change_in_solids": {"ZrSi2(s)": 0.3}}, {"dose": "SiH3CH3", "gases_given_off_less_taken_up": {"H2(g)": 3.1, "SiH3CH3(g)": -1.2, "C2H2(g)": 0.62}, "left_after_its_purge": {"Si*": 16, "C2*": 6.5, "C*": 0.13}, "change_in_solids": {}}]}, "simulated_window_up_to_400_°C": {"rev-vdW-DF2": "none", "r²SCAN+rVV10": "none", "optB88-vdW": "none", "RPBE": "none", "agreement": "No functional has one.", "rev-vdW-DF2, if every adsorbate crowds every other": "none", "rev-vdW-DF2, if a metal atom can join or leave the film with one halogen, as at a kink": "none"}}